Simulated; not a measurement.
{"formula": "Al2SiTe", "space_group": "I-42d", "property": "large polarons", "method": {"name": "r²SCAN+rVV10, by Fröhlich's model and Feynman's solution of it, from the band masses, the Born charges and the vibrations at Γ, with the response to a field in r²SCAN", "program": "dft", "known_error": "In our tests on six simple semiconductors and halides, the electrons' coupling lay within 20% of the value that follows from measurements in five (listed by Devreese, arXiv:cond-mat/0004497) and was half of it in CuCl (whose measured phonon we took from memory), and holes, edges of d or f bands and compounds of Pb, Bi or Po weren't tested."}, "notes": ["Spin–orbit coupling is left out. Where an edge is made of the levels of Te, other than s levels, it can change that carrier's mass severalfold, and the other values change with the mass.", "Masses are in electron masses, at the polar phonons' energy from each band edge, and α is the Fröhlich coupling. The model leaves out short-range forces, which can trap a carrier whatever its α.", "Here k is in the reciprocal vectors of the cell that is given.", "The remaining notes are on the crystal's structure and ground state.", "The gap in r²SCAN+rVV10 is typically 20 to 30% too narrow, by our tests.", "With spin–orbit coupling a gap in r²SCAN+rVV10 is usually too narrow, so it needn't be nearer the real one than the gap without."], "caution": "Some of these results are doubtful; see the notes after them.", "structure": {"cell": {"a": 5.941, "c": 11.883}, "sites": [["Al", "8d", 0.2047, 0.25, 0.125], ["Si", "4a", 0, 0, 0], ["Te", "4b", 0, 0, 0.5]], "relaxed_in": "r²SCAN+rVV10", "starting_structure": "a calculated one from the Alexandria database"}, "values": {"electron_frohlich_coupling": null, "electron_polaron_binding_meV": null, "electron_polaron_mass_m_e": null, "hole_frohlich_coupling": 0.26, "hole_polaron_binding_meV": 10, "hole_polaron_mass_m_e": 0.41, "mean_longitudinal_polar_phonon_meV": 39}, "ground_state": {"method": "r²SCAN+rVV10", "program": "dft", "energy_above_hull_meV_per_atom": 41, "magnetic_order": "none"}, "notes_on_the_results": {"notes": ["ε∞ is 9.69 and ε₀ is 11.9, and 1/ε∞ − 1/ε₀, as a mean over directions, is 0.0193. The longitudinal polar modes that screen most lie between 28 and 60 meV.", "Electrons, at Γ: the conductivity mass is 0.35, and α uses ⟨√m⟩² = 0.41. Summed over the polar modes, α is 0.23, and with a mean phonon of 39 meV the length √(ħ/2mω) is 15.5 Å. The polaron is bound by 9.0 meV, and its mass is 0.37. With the band's anisotropy, the coupling adds to the polaron's mass, to first order, as α = 0.28 would in a round band. By direction and band, the masses run from about 0.23 to 2.1 or more, so one mass stands for them only roughly. None of these numbers for the electrons counts as a value, since in r²SCAN+rVV10 another valley at a point near k = (0, 0, 0.96), or a flat stretch of the band, lies within 0.05 eV of their edge, and the model leaves that out.", "Holes, at Γ: the conductivity mass is 0.39, and α uses ⟨√m⟩² = 0.50, over 2 bands. Summed over the polar modes, α is 0.26, and with a mean phonon of 39 meV the length √(ħ/2mω) is 14.0 Å. The polaron is bound by 10.1 meV, and its mass is 0.41. With the band's anisotropy, the coupling adds to the polaron's mass, to first order, as α = 0.38 would in a round band. By direction and band, the masses run from about 0.11 to 7.2 or more, so one mass stands for them only roughly.", "Each band within 0.12 eV of an edge is calculated out to 0.4 Å⁻¹ from it, and interpolated smoothly between the calculated directions. The conductivity mass is from the carriers' mean squared speed in those bands, by Boltzmann's weights. Their kT is set to two fifths of the phonons' energy, so that a parabolic band's current would be carried at that energy.", "For the coupling and the range of masses, a band is taken as a parabola in each direction, which understates α and the polaron's mass where it flattens further out. Where it doesn't reach the phonons' energy, the parabola is fitted where it comes nearest to that, and is rough. In the coupling, a split-off band counts by its Boltzmann factor at 300 K, or is left out if it's over 0.04 eV away and flat in some direction. A polaron's mass is the conductivity mass times the factor that Feynman's whole solution gives for the ellipsoid that best fits its band.", "With so narrow a calculated gap, ε∞ and a light band's mass can be far off, and the polarons' values with them."]}, "run_times": {"this_property": ["r²SCAN+rVV10 finite-difference Γ-point phonons with their ground state (8 atoms, 147 k-points): 76 s on 4 vCPUs (Intel Xeon 6975P-C).", "r²SCAN DFPT permittivity and Born charges with their ground state (8 atoms, 147 k-points, 8×8×8 k-mesh for the density and further k-points of its own for the field's response): 3.1 min on 4 vCPUs (AMD EPYC 7R32).", "r²SCAN+rVV10 single point with band energies, 4 runs (8 atoms, 75 k-points): from 9 s (bands at 3 k-points) to 26 s (bands at 169 k-points) on 4 vCPUs, summing to 58 s.", "Together these used 21 vCPU-minutes."]}}